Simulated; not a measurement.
{"formula": "Ca2NF", "space_group": "Fd-3m", "property": "point defect", "of": {"defect": "interstitial N"}, "method": {"name": "HSE06 supercell at one k-point, with the atoms held where r²SCAN left them after a search in PBEsol, and corrected for its size", "program": "VASP 6.6.1, with our DFT code for the band gap and the permittivities, and pydefect 0.10.1 for the correction", "known_error": "This sort of defect wasn't checked systematically, but donors' levels deeper than 0.1 eV were 0.3 eV from measured ones on average, and anion vacancies' 0.5 eV; it binds localised holes less deeply than our study in r²SCAN, by up to 2 eV in the widest gaps."}, "notes": ["The remaining notes are on the crystal's structure and ground state.", "The gap in r²SCAN is typically 20 to 30% too narrow, by our tests."], "caution": "Some of these results are doubtful; see the notes after them.", "structure": {"origin_choice": 2, "cell": {"a": 9.93}, "sites": [["Ca", "32e", 0.2396, 0.2396, 0.2396], ["N", "16c", 0, 0, 0], ["F", "16d", 0.5, 0.5, 0.5]], "relaxed_in": "r²SCAN", "starting_structure": "a calculated one from the Open Quantum Materials Database"}, "values": {"host_band_gap_eV": 3.0, "stable_charges": null, "transition_levels": [{"charges": "+2/0", "above_valence_band_eV": null, "below_conduction_band_eV": null}, {"charges": "0/-2", "above_valence_band_eV": null, "below_conduction_band_eV": null}, {"charges": "-2/-3", "above_valence_band_eV": null, "below_conduction_band_eV": null}]}, "ground_state": {"method": "r²SCAN", "program": "our DFT code", "energy_above_hull_meV_per_atom": 0, "magnetic_order": "none"}, "notes_on_the_results": {"notes": ["Charges from +3 to −3 were calculated, in a supercell of 64 atoms whose images lie 9.9 Å apart. There, at one mean-value k-point, away from Γ, VASP relaxed 35 defect structures with PBEsol, and then, with r²SCAN, the best at each charge that the defect held. A relaxation stops, often at its first step in the second functional, once it is predicted to gain under 4 meV more in the first or 8 meV in the second, and that gain is counted. One that runs out of steps may have up to 50 meV left. The size correction (after Kumagai and Oba) uses a static permittivity of 17.0.", "VASP then ran HSE06 on eight of the defect's structures and on the perfect cell, with the atoms held. Those are the states that were stable in r²SCAN or might become so, and the hybrid hasn't tested any other charge. The valence-band top is the perfect cell's highest level, moved by r²SCAN's step from its k-point to the true top, and the gap of 3.0 eV is HSE06's by our DFT code.", "The study in r²SCAN has these doubts. At a charge of +2, but for the move of the valence-band top to HSE06's, holes are bound hardly more deeply than in the perfect crystal, if at all, and may lie on the host. So that charge isn't counted. The closed shell at a charge of −1 came out unstable beside a stable open one, from whose structure it wasn't started. So a lower form or spin of it may have been missed, and its energy and levels aren't settled. A separate search, for the crystal's doping limits, found this defect lower, with a formation energy at the valence-band top of 0.83 eV at a charge of +1. So which charges are stable isn't settled, nor is any level or energy that this undercuts. By this method a hole also traps itself in the perfect crystal, by 0.51 eV, so no more than the rest of its depth binds it to the defect. Whether a charge more positive than 0 is stable isn't known, since that turns on an energy that this method can't give. The hybrid ran only on its structures, so a level beside a charge of +2, +1, 0, −1 and −2 isn't settled here either.", "As the Fermi level rises through the gap, the defect's charge seems to go from +2 to 0, then −2, then −3. (+2/0) isn't settled, and came out 0.93 eV above the valence-band top and 2.07 eV below the conduction-band bottom. It takes more than one electron at once, but there the charge +1 lies 0.04 eV higher, so near that a negative U isn't shown. (0/−2) isn't settled, and came out 1.35 eV above the valence-band top and 1.65 eV below the conduction-band bottom. It takes more than one electron at once (negative U), and there the charge −1 lies 0.56 eV higher. (−2/−3) isn't settled, and came out 1.52 eV above the valence-band top and 1.48 eV below the conduction-band bottom.", "Counting from the valence-band top, the study from r²SCAN's energies, in the same gap, has (+3/+2) at 0.10 eV; (+2/0) at 1.03 eV; (0/−2) unsettled at 1.15 eV; (−2/−3) at 1.67 eV. That study's energy at a charge of −2 isn't plain r²SCAN's, whose self-interaction tends to spread a carrier. The trapped hole's energy is taken from its orbital, as calculated in the same structure without that carrier. Not all of that study's levels are settled.", "At a charge of −3, it has 6 Ca at 2.34 to 2.59 Å and 1 F at 2.79 Å, and one F atom has moved 2.4 Å away from it. At a charge of −2, with one unpaired electron and 77% of the atoms' spin on one N, it has 6 Ca at 2.31 to 2.75 Å and 1 F at 2.80 Å, and one F atom has moved 2.4 Å away from it. At a charge of 0, with one unpaired electron and 79% of the atoms' spin on two N, it has 1 N at 1.30 Å. At a charge of +2, with one unpaired electron and 73% of the atoms' spin on two N, it has 1 N at 1.21 Å.", "At a charge of +3, HSE06 leaves a force of 2.2 eV/Å, net of any in the perfect cell, on an atom of a localised state that misses being stable by 0.27 eV, so that state might gain up to some tenths of an eV by relaxing. With self-interaction taken out, the study in r²SCAN traps a hole 1.67 eV from the valence-band top, at a charge of −2. Methods can differ by half an eV or more on such a carrier, even on one structure.", "At a charge of +3, +1 and −1 at least one starting structure didn't settle, or rearranged the whole cell, and is left out.", "Each charge's spin was chosen at a k-point that splits degenerate levels, and in PBEsol unless another came close there, so a higher one may be the true one. Only its likeliest places were calculated, so a lower one may have been missed. At a charge of −3 and −2 it has pushed one F so far that it may have taken that atom's site, and left that atom as the interstitial. The two may then cost less apart. Only the nearest neighbours are listed, so longer bonds may be left out.", "HSE06 often makes so wide a gap too narrow, by a few tenths of an eV or, in the widest, by over 2 eV, so levels may lie further from one edge or both than is given, and one just inside the true gap may be missed.", "Another form of this crystal is 4 meV per atom lower, so this one may be unstable to a distortion that this supercell can't hold."]}, "run_times": {"this_property": ["Our DFT code, r²SCAN single point (16 atoms, 4×4×4 k-mesh): 9 s on 4 vCPUs (AMD EPYC).", "Our DFT code, HSE06 single point (16 atoms, 4×4×4 k-mesh): 20 s on 16 vCPUs (AMD EPYC).", "Our DFT code, r²SCAN single point with band energies (16 atoms, 4×4×4 k-mesh, bands at 4 k-points): 9 s on 4 vCPUs (AMD EPYC).", "Our DFT code, r²SCAN DFPT Γ-point phonons, permittivity and Born charges with their ground state (16 atoms, 4×4×4 k-mesh, further k-points of its own for the field's response): 19 s on 16 vCPUs (AMD EPYC).", "pydefect, finite-size charge corrections, 54 runs: 2 to 5 s each on 4 vCPUs, summing to 2.1 min.", "Its runs, timed or not, include those on the perfect crystal, and the semilocal search for the defect's structures."]}}